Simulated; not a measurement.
{"material": "amorphous P₀.₈La₀.₂O₂.₃ on monolayer MoS₂", "family": "amorphous insulators on monolayer channels", "design": {"channel": "MoS2", "host": "P", "guest": "La", "share": 0.2, "nitrogen": 0}, "what": "one cell of amorphous P₀.₈La₀.₂O₂.₃", "formula": "La6O69P24", "method": "Quenched from the melt with the learned potential PET-MAD, which also gave the vibrations, and relaxed with its cell in r²SCAN (our DFT code). The gap with vibrations is from one snapshot, so its difference from the gap at rest is noisy. A gap is at Γ. It passes over one filled level for every 20 anions, and up to as many empty ones that are spread over fewer than ten atoms. The optical permittivity is from r²SCAN in VASP.", "check_against_measurements": {"summary": "This method failed its check, against 20 barriers for holes by photoemission on MoS₂ and WS₂ of one or more layers. A change of insulator was 1.31 eV off (root mean square), where 0.5 was allowed and predicting no change gives 1.28. The values were 1.0 eV off, and the worst, one each of TiO₂ and ZnO, 2.5 eV. Three changes of channel on silica were 0.95 eV off, against 0.57. Six conduction edges by internal photoemission were from 0.4 eV too low to 1.4 eV too high. These figures are from before hydrogen was tethered to the anions in the melt. The channel's gap, which the barrier for electrons subtracts, is unchecked, as are the density, the permittivity and the bonds.", "properties": {}}, "caveats": ["By our own rule, a cell is partly crystallised if its cations' strongest Bragg peak is over half a perfect crystal's. Glassy ones have 0.15 to 0.4 of it, and some lie between.", "The hybrid's gaps of these glasses can miss those of real films by about 2 eV either way. Silica's is 9.9 eV against a measured 8.9 (Afanas'ev and Stesmans, 2000)."], "quench_ps": 13.8, "partly_crystallised": false, "density_g_cm3": 2.681, "optical_permittivity_zz": 2.235, "gap_ev": {"r2scan": 5.166, "hse06": 6.531, "dielectric_dependent_pbe0": 9.328, "dielectric_dependent_pbe0_with_vibrations": 9.005}, "cations": {"La": {"anions_around": 7.167, "median_bond_angstrom": 2.465}, "P": {"anions_around": 4.0, "median_bond_angstrom": 1.56}}, "largest_force_left_ev_angstrom": 0.382, "structure_from_learned_potential": {"lattice_angstrom": [[11.71, 0.0, 0.0], [0.0, 11.71, 0.0], [0.0, 0.0, 11.71]], "sites_fractional": [["La", 0.7976, 0.6494, 0.5136], ["O", 0.2906, 0.861, 0.6328], ["O", 0.1175, 0.191, 0.5207], ["O", 0.5862, 0.1203, 0.6606], ["P", 0.7858, 0.9347, 0.3693], ["P", 0.8967, 0.3263, 0.3361], ["P", 0.383, 0.7234, 0.3393], ["P", 0.5218, 0.9758, 0.9269], ["O", 0.7259, 0.249, 0.0667], ["O", 0.4344, 0.0134, 0.0063], ["O", 0.6966, 0.5747, 0.9987], ["P", 0.8988, 0.1331, 0.7295], ["O", 0.8185, 0.3532, 0.4325], ["O", 0.8769, 0.9868, 0.278], ["O", 0.3601, 0.6165, 0.2773], ["P", 0.7132, 0.3069, 0.176], ["P", 0.4696, 0.6184, 0.5585], ["O", 0.1144, 0.8039, 0.8115], ["La", 0.7732, 0.7785, 0.0295], ["O", 0.9286, 0.9932, 0.717], ["O", 0.5915, 0.8687, 0.9427], ["O", 0.0675, 0.0527, 0.3599], ["O", 0.2055, 0.0529, 0.6947], ["O", 0.3294, 0.3101, 0.4895], ["O", 0.467, 0.1696, 0.3974], ["La", 0.1949, 0.2583, 0.7136], ["O", 0.3129, 0.4632, 0.0366], ["O", 0.0652, 0.7608, 0.2968], ["P", 0.8445, 0.8908, 0.7328], ["P", 0.6047, 0.5047, 0.0496], ["La", 0.1995, 0.6878, 0.6569], ["O", 0.6479, 0.6988, 0.3686], ["O", 0.0937, 0.4753, 0.9897], ["O", 0.4188, 0.5044, 0.4986], ["P", 0.1627, 0.1109, 0.4354], ["P", 0.4121, 0.3872, 0.5706], ["O", 0.065, 0.4118, 0.6303], ["P", 0.6134, 0.7794, 0.2776], ["O", 0.0183, 0.364, 0.3366], ["O", 0.4025, 0.0354, 0.604], ["P", 0.4717, 0.0932, 0.7098], ["O", 0.5296, 0.3401, 0.5737], ["O", 0.2314, 0.0077, 0.4852], ["O", 0.0088, 0.1136, 0.1586], ["O", 0.6582, 0.2592, 0.2805], ["O", 0.3401, 0.4057, 0.6733], ["P", 0.0203, 0.789, 0.894], ["O", 0.6247, 0.0797, 0.915], ["O", 0.9243, 0.6084, 0.3636], ["O", 0.6403, 0.4298, 0.1517], ["O", 0.8206, 0.1354, 0.8445], ["O", 0.5232, 0.4385, 0.9578], ["P", 0.9653, 0.0895, 0.2712], ["O", 0.0069, 0.1887, 0.7618], ["O", 0.9708, 0.4769, 0.8105], ["P", 0.2776, 0.9852, 0.6155], ["P", 0.0636, 0.542, 0.8783], ["O", 0.8966, 0.8059, 0.8244], ["O", 0.3884, 0.6099, 0.8933], ["O", 0.3648, 0.3325, 0.2822], ["O", 0.3967, 0.185, 0.7558], ["O", 0.4819, 0.9855, 0.7941], ["O", 0.8988, 0.1859, 0.3375], ["O", 0.8383, 0.3576, 0.2172], ["O", 0.1784, 0.6237, 0.43], ["O", 0.7448, 0.0268, 0.4456], ["P", 0.1491, 0.747, 0.3994], ["O", 0.4766, 0.807, 0.2884], ["P", 0.198, 0.3862, 0.0135], ["La", 0.1934, 0.458, 0.2972], ["O", 0.1698, 0.5628, 0.8138], ["P", 0.4174, 0.5282, 0.9809], ["O", 0.062, 0.5736, 0.2018], ["P", 0.7476, 0.0391, 0.8998], ["O", 0.839, 0.8294, 0.4133], ["O", 0.2137, 0.3152, 0.9105], ["O", 0.5955, 0.6125, 0.5706], ["P", 0.9777, 0.6558, 0.2554], ["O", 0.1721, 0.3416, 0.1285], ["O", 0.849, 0.4757, 0.629], ["P", 0.9709, 0.4921, 0.6647], ["O", 0.0002, 0.6188, 0.6439], ["O", 0.8305, 0.1689, 0.6303], ["O", 0.6762, 0.9007, 0.2902], ["O", 0.2499, 0.1694, 0.3503], ["O", 0.11, 0.8105, 0.5014], ["O", 0.8019, 0.982, 0.9986], ["O", 0.7401, 0.9471, 0.7947], ["La", 0.6693, 0.2113, 0.4915], ["O", 0.0016, 0.653, 0.9229], ["O", 0.3993, 0.644, 0.6602], ["P", 0.3681, 0.2429, 0.3721], ["O", 0.4282, 0.71, 0.4644], ["O", 0.4918, 0.5741, 0.0889], ["O", 0.6305, 0.7452, 0.1566], ["O", 0.8075, 0.8241, 0.6339], ["O", 0.8924, 0.7101, 0.1758], ["O", 0.0007, 0.8471, 0.003], ["O", 0.2715, 0.7998, 0.3507]]}, "structure_after_r2scan": {"lattice_angstrom": [[11.007, -0.04, -0.863], [-0.04, 11.694, 0.105], [-0.863, 0.105, 12.971]], "sites_fractional": [["La", 0.8082, 0.6674, 0.4959], ["O", 0.2689, 0.8604, 0.6752], ["O", 0.1237, 0.1948, 0.5335], ["O", 0.6023, 0.1069, 0.6427], ["P", 0.772, 0.9606, 0.3909], ["P", 0.9087, 0.2995, 0.3062], ["P", 0.3859, 0.7129, 0.3303], ["P", 0.5341, 0.9979, 0.9015], ["O", 0.6036, 0.2687, 0.1817], ["O", 0.4395, 0.0489, 0.9519], ["O", 0.6936, 0.6032, 0.0338], ["P", 0.9308, 0.1369, 0.7458], ["O", 0.8642, 0.2577, 0.4023], ["O", 0.8349, 0.009, 0.2938], ["O", 0.3602, 0.6096, 0.2669], ["P", 0.66, 0.3623, 0.2441], ["P", 0.4917, 0.6232, 0.5436], ["O", 0.1276, 0.758, 0.8429], ["La", 0.7777, 0.8047, 0.0489], ["O", 0.9507, 0.9975, 0.7368], ["O", 0.6003, 0.8887, 0.9369], ["O", 0.0434, 0.0717, 0.3783], ["O", 0.2121, 0.0628, 0.7037], ["O", 0.3443, 0.3069, 0.512], ["O", 0.4898, 0.1877, 0.4251], ["La", 0.2209, 0.266, 0.7158], ["O", 0.2824, 0.501, 0.0055], ["O", 0.0495, 0.7468, 0.3341], ["P", 0.8526, 0.8979, 0.7329], ["P", 0.5901, 0.5434, 0.0711], ["La", 0.2317, 0.6673, 0.6914], ["O", 0.6569, 0.707, 0.3377], ["O", 0.0624, 0.4297, 0.9398], ["O", 0.4345, 0.5033, 0.5042], ["P", 0.1516, 0.1055, 0.4633], ["P", 0.4315, 0.3949, 0.5827], ["O", 0.0683, 0.393, 0.6183], ["P", 0.605, 0.8057, 0.2727], ["O", 0.0297, 0.3584, 0.3129], ["O", 0.3902, 0.0225, 0.6055], ["P", 0.4886, 0.0897, 0.6887], ["O", 0.5589, 0.3532, 0.6053], ["O", 0.1832, 0.9862, 0.5197], ["O", 0.0118, 0.9973, 0.1904], ["O", 0.6434, 0.3855, 0.3535], ["O", 0.3575, 0.4275, 0.6655], ["P", 0.0136, 0.7419, 0.8886], ["O", 0.652, 0.0923, 0.8987], ["O", 0.896, 0.5957, 0.3561], ["O", 0.6159, 0.4872, 0.1782], ["O", 0.8476, 0.142, 0.839], ["O", 0.5113, 0.4621, 0.9841], ["P", 0.9588, 0.0621, 0.2669], ["O", 0.0478, 0.1905, 0.7887], ["O", 0.9394, 0.4415, 0.756], ["P", 0.2622, 0.98, 0.6362], ["P", 0.0347, 0.5022, 0.8358], ["O", 0.9015, 0.8054, 0.8164], ["O", 0.379, 0.6117, 0.8653], ["O", 0.3255, 0.3139, 0.3183], ["O", 0.4258, 0.1917, 0.7242], ["O", 0.5011, 0.9906, 0.7769], ["O", 0.9242, 0.1891, 0.2329], ["O", 0.807, 0.3721, 0.235], ["O", 0.188, 0.5786, 0.3993], ["O", 0.7493, 0.0537, 0.4606], ["P", 0.1634, 0.7031, 0.4095], ["O", 0.4571, 0.8077, 0.2773], ["P", 0.1989, 0.3811, 0.9855], ["La", 0.189, 0.46, 0.2495], ["O", 0.1535, 0.5208, 0.7976], ["P", 0.3987, 0.5524, 0.9659], ["O", 0.022, 0.5841, 0.2063], ["P", 0.7757, 0.0417, 0.8829], ["O", 0.8424, 0.857, 0.4315], ["O", 0.25, 0.3164, 0.906], ["O", 0.6273, 0.6196, 0.569], ["P", 0.9508, 0.658, 0.2707], ["O", 0.1865, 0.3426, 0.092], ["O", 0.8374, 0.4423, 0.5662], ["P", 0.9606, 0.4657, 0.6281], ["O", 0.9887, 0.5952, 0.6239], ["O", 0.8596, 0.1808, 0.649], ["O", 0.6413, 0.9235, 0.3298], ["O", 0.2644, 0.1355, 0.4061], ["O", 0.1584, 0.7409, 0.5171], ["O", 0.8453, 0.9837, 0.9741], ["O", 0.7489, 0.956, 0.7861], ["La", 0.6995, 0.2458, 0.5123], ["O", 0.967, 0.61, 0.8664], ["O", 0.4206, 0.6692, 0.6221], ["P", 0.3663, 0.2379, 0.4093], ["O", 0.4652, 0.697, 0.439], ["O", 0.4679, 0.623, 0.0634], ["O", 0.6212, 0.8164, 0.1614], ["O", 0.8105, 0.8447, 0.6336], ["O", 0.8654, 0.7396, 0.2057], ["O", 0.9918, 0.7643, 0.9959], ["O", 0.2692, 0.7747, 0.3575]]}, "run_times": ["r²SCAN and HSE06 on the channel in our DFT code, 2 runs (3 to 12 atoms): 8 to 30 s each on 16 vCPUs (AMD EPYC, Intel Xeon).", "melt, quench and vibrations of the glass with PET-MAD, 6 runs (99 atoms): 812 to 2,364 s each on 4 vCPUs (AMD EPYC, Intel Xeon).", "r²SCAN relaxation of the glass in our DFT code, 6 runs (99 atoms): 220 to 445 s each on 16 vCPUs (AMD EPYC).", "levels of the glass in our DFT code, once with HSE06 and twice with dielectric-dependent PBE0, 6 runs (99 atoms): 234 to 857 s each on 16 vCPUs (AMD EPYC, Intel Xeon).", "melt and quench of the film with PET-MAD, 16 runs (131 atoms): 2,027 to 2,880 s each on 4 vCPUs (AMD EPYC).", "relaxation of the sheet on the film with PET-MAD and D3, 16 runs (167 atoms): 329 to 934 s each on 4 vCPUs (AMD EPYC).", "r²SCAN+rVV10 relaxation of the stack in our DFT code, 16 runs (167 atoms): 73 to 300 s each on 16 vCPUs (AMD EPYC, Intel Xeon)."]}